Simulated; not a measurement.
{"step": "Rh(acac)(cod)* → Rh(cyclo[CCH2CH2CHCHCH2CH2CH])(acac)* + H*", "covered_by": "CO*, 13 in the cell, or 7.3 a nm²", "abbreviations": {"acac": "acetylacetonate, C5H7O2", "cod": "1,5-cyclooctadiene, C8H12"}, "face": "Rh(211)", "about": "Part of a network of reactions for the thermal atomic layer deposition of Rh on itself. The slab was cut from the crystal at rev-vdW-DF2's lattice (a = 3.811 Å), and is 8.4 Å thick, with its lowest 50% of atoms held. It has (111) terraces three atoms wide, between (100) steps. In rev-vdW-DF2's tests of this slab with Cl, CO and an adatom, a finer k-mesh than the energies' moved an energy of adsorption by up to 0.02 eV (1.3%), a wider cell (where the site was the same) by 0.006 eV (0.4%), and more held layers by 0.03 eV (1.7%), where the percentages are of those energies' mean size. The clean slab has no moment in rev-vdW-DF2, but r²SCAN+rVV10 has a magnetic state that is 2 meV an atom lower, which isn't used.", "method": "Plane-wave PAW DFT in our DFT code. rev-vdW-DF2 made the structures and vibrations, from starts that learned potentials proposed, and r²SCAN+rVV10, optB88-vdW and RPBE are single points on those structures. optB88-vdW is close kin to rev-vdW-DF2, so their agreement shows little. RPBE has no dispersion, so it binds large fragments too weakly, to the slab and to each other. A star marks what is adsorbed. Energies are electronic, with no zero-point energy unless they say so. PET-MAD ran with D3 dispersion. The slab is Rh120, with its lowest 60 atoms held, in a cell of 1.78 nm² by 27.5 Å, with a dipole correction. Its k-mesh is 2×2 shifted for structures and 2×2 shifted for energies, which are extrapolated from a Gaussian smearing of 0.2 eV. Each energy had a search for lower electronic states. rev-vdW-DF2's also tested for a magnet, and the other methods have spin only where it found one. In a bond or a structure the slab's atoms are marked (s) and the layer's (l), and z is from the slab's highest atom under the layer alone. Atoms count as bonded within 1.22 times the sum of their covalent radii plus 0.1 Å, and hollows of different stacking aren't told apart. Wavenumbers are with the slab held still, so by the reduced mass the stretch of a bond to one of its atoms is too low, by up to about half where that atom is much the lighter. The layer is held still too, so the stretch of a heavy atom's bond to one of its light atoms can be several times too low. The layer's copies are spectators, and whatever the equation names is added to them. Every structure has that same count, which stay whole on the slab but are arranged anew, and its energy is taken against the layer alone, as its own search arranged it, which needn't be the lowest way. What is added can squeeze the spectators into the rest of a small cell, which can cost more than on a wide face at this coverage. Only a metal atom that is added, bare or in a complex, may bond to spectators, and not if one of its ligands is their like. Any other bond to one counts as another species, and so as another step. Whether such a layer would form, or last at a process's temperature, isn't tested here. Each reactant and product is at its lowest found, in a cell of its own with the whole layer. But Rh(acac)(cod)* was sought by landing the free molecule, so a lower form may lie behind a barrier. A path may pass through such a form, and the values still count from the given one.", "the_layer_alone_in_rev-vdW-DF2": {"copies_by_their_bonds": {"C to 2 Rh": 9, "C to 3 Rh": 4}}, "search": "The learned potential PET-MAD began 18 scans and 40 guesses with the bonds half made, tried tops in 96 further arrangements of the spectators, and refined the lowest. A further search put DFT's top on the clean face among the spectators. DFT tried only the lowest few paths, and a lower one may exist. Moves between sites, of the spectators too, are taken to be faster than the step.", "known_errors": ["Against 15 barriers of small molecules on Ru, Rh, Ir and NiAl, derived from measurements (three are those of functionals that match molecular beams, one of them RPBE), the mean absolute error was 0.41 eV (46% of the mean size) in rev-vdW-DF2, 0.50 (55%) in r²SCAN+rVV10, 0.35 (39%) in optB88-vdW and 0.16 (18%) in RPBE. On average rev-vdW-DF2 put the 7 from the gas 0.56 eV (77%) too low, the 5 splittings on the surface 0.29 eV (31%) too low and the 3 recombinations 0.28 eV (22%) too high. In rev-vdW-DF2, 29 differences between them of over 0.2 eV (0.87 on average) were 58% off, and 86% had the right sign. So rev-vdW-DF2 missed our pass mark (0.2 eV and 25%, with differences under 50% off and 85% right in sign). RPBE met it. Trends between faces are barely tested. No measured case had a halogen, a precursor or a large ligand, or was on Mo or a silicide.", "In all 26 whole reactions that were checked against tabulated enthalpies (of metal halides, carbonyls and RuO₄), all four methods put the way from the gaseous precursor to the film too far uphill, by a mean 1.6 to 1.9 eV a molecule (47% to 57% of the mean size). Their spread doesn't show this error, and how it's shared among the steps is unknown.", "That check is of clean faces. Among spectators only two values were checked, water's binding among O on Ru and CO's barrier to burning among O on Rh (with 0.44 of a layer, against the measured 0.5), and the mean absolute error was 0.18 eV (20% of the mean size) in rev-vdW-DF2, 0.33 (37%) in r²SCAN+rVV10, 0.18 (21%) in optB88-vdW and 0.27 (30%) in RPBE. These are too few for a pass.", "A lower arrangement may exist. A fragment that is no step's reactant has seldom had such a start.", "Of 161 random states and tops on covered faces, a search twice as long from another seed found one lower by over 0.1 eV for 29 (18%), by 1.12 eV at most, and only a higher one for 25. It found one for 1 of the 2 that had none.", "In 14 random cases with no spin in the narrower cells, VASP's r²SCAN+rVV10 gave the saddles' heights over their two ends within 0.008 eV of this program's on average (1.0% of their mean size), and 0.04 eV at worst."], "outcome": "The top is a saddle that was converged on DFT's forces, with a negative curvature along its mode. DFT relaxations from its two sides gave the structures before and after it. Those could stop at 0.05 eV/Å, so either may be a shelf and no true minimum.", "top_above_the_reactants_eV": {"covered": {"rev-vdW-DF2": 0.79, "r²SCAN+rVV10": 0.72, "optB88-vdW": 0.93, "RPBE": 1.17, "range": "0.45 eV, 50% of their mean size (0.21 eV without RPBE)"}, "clean": {"rev-vdW-DF2": 0.27, "r²SCAN+rVV10": 0.3, "optB88-vdW": 0.26, "RPBE": 0.28}}, "top_above_the_free_molecule_eV": {"covered": {"rev-vdW-DF2": -1.25, "r²SCAN+rVV10": -1.95, "optB88-vdW": -1.29, "RPBE": 3.26, "range": "5.21 eV, 269% of their mean size (0.70 eV without RPBE)", "signs": "differ, but only by RPBE's"}, "clean": {"rev-vdW-DF2": -3.24, "r²SCAN+rVV10": -3.96, "optB88-vdW": -3.19, "RPBE": 0.12}}, "rise_of_the_top_from_the_clean_face_eV": {"rev-vdW-DF2": 2.0, "r²SCAN+rVV10": 2.01, "optB88-vdW": 1.9, "RPBE": 3.14, "range": "1.24 eV, 55% of their mean size (0.11 eV without RPBE)", "signs": "agree"}, "entrance": "PET-MAD pressed the molecule through the layer onto the slab and lifted it off in several ways, and DFT relaxed only the highest point of the lowest one or two, with the height of its centre held and springs that keep its bonds from stretching far, which can raise it. A point whose layer then moved by over 0.8 Å is passed over, so the easiest way in may be lower. It lay 5.0 Å from the slab, and at -0.68 eV against the free molecule in rev-vdW-DF2. So no clear barrier over the gas was seen, but the potential may hide one further in. The layer moved by up to 0.4 Å in that relaxation, so a point further in may lie higher.", "rates": {"about": "By transition-state theory, at kT/h over the highest in free energy of the top and the two sides, with no tunnelling, diffusion or count of equivalent paths. Where two fragments meet, a constant is per site, and is to be multiplied by both coverages. The adsorbate's atoms vibrate harmonically on a rigid slab, with imaginary modes and those under 50 cm⁻¹ raised to that, which understates the entropy of what is loosely bound. They leave out the layer's own vibrations and the entropy of its arrangements. The products apart have no energy here, so no rise to them is counted.", "°C": [200, 300, 400], "forward": {"rev-vdW-DF2_zero_point_change_to_the_top_eV": -0.17, "rev-vdW-DF2_prefactor_over_the_top_at_300_°C_per_s": "1.2e+12", "log10_rate_constant_per_s": {"rev-vdW-DF2": [5.4, 6.6, 7.5], "r²SCAN+rVV10": [6.1, 7.2, 8.0], "optB88-vdW": [4.0, 5.4, 6.5], "RPBE": [1.4, 3.3, 4.6], "range": [4.7, 3.9, 3.4], "range_without_RPBE": [2.1, 1.8, 1.5]}}, "from_the_gas": {"about": "Of an ideal gas that is trapped at every collision, and then either leaves or takes this step, on 15 sites a nm². It assumes a free way to where the path begins, which may be a ready hole in the layer, so the real chance may be orders of magnitude lower.", "collisions_per_site_and_s_at_10_Pa": [4600.0, 4200.0, 3800.0], "log10_chance_per_collision_if_the_way_in_is_free": {"rev-vdW-DF2": [0.0, 0.0, 0.0], "r²SCAN+rVV10": [0.0, 0.0, 0.0], "optB88-vdW": [0.0, 0.0, 0.0], "RPBE": [-41.2, -35.3, -31.0], "range": [41.2, 35.3, 31.0], "range_without_RPBE": [0.0, 0.0, 0.0]}}}, "in_rev-vdW-DF2": {"apart": {"Rh(acac)(cod)*": "Rh to 3 Rh; O to 1 Rh (×2); C to 1 Rh (×2)"}, "along_the_path": {"before": {"eV_against_the_top_on_the_structures_mesh": -0.78, "parting_C28–H29_Å": 1.1, "bonded": "Rh to 3 Rh; O to 1 Rh (×2); C to 1 Rh (×2)"}, "top": {"eV_against_the_top_on_the_structures_mesh": 0.0, "parting_C28–H29_Å": 1.53, "bonded": "Rh to 3 Rh; O to 1 Rh (×2); C to 1 Rh (×3); H to 2 Rh"}, "after": {"eV_against_the_top_on_the_structures_mesh": -0.26, "parting_C28–H29_Å": 2.37, "bonded": "Rh to 3 Rh; O to 1 Rh (×2); C to 1 Rh (×3); H to 3 Rh"}}, "at_the_top": {"bonds_to_the_slab_Å": {"Rh1–Rh(s)": [2.68, 2.83, 2.84], "O7–Rh(s)": [2.12], "C8–Rh(s)": [2.17], "C10–Rh(s)": [2.33], "O15–Rh(s)": [2.06], "C28–Rh(s)": [2.23], "H29–Rh(s)": [1.73, 1.96]}, "own_bonds_Å": {"C2–C6": 1.5, "C6–O7": 1.25, "C6–C8": 1.47, "C8–C10": 1.45, "C10–C11": 1.5, "Rh1–O15": 2.08, "C10–O15": 1.34, "Rh1–C16": 2.15, "Rh1–C18": 2.18, "C16–C18": 1.41, "C18–C20": 1.51, "C20–C23": 1.54, "Rh1–C26": 2.12, "C23–C26": 1.52, "Rh1–C28": 2.01, "C26–C28": 1.43, "C28–C30": 1.51, "C16–C33": 1.52, "C30–C33": 1.55}, "bader_charge_e": 0.23, "bader_charges_e": {"Rh1": 0.49, "C2": 0.0, "C6": 0.85, "O7": -1.08, "C8": -0.11, "C10": 0.58, "C11": 0.04, "O15": -1.04, "C16": -0.08, "C18": -0.07, "C20": 0.05, "C23": 0.05, "C26": -0.07, "C28": -0.2, "C30": 0.05, "C33": 0.05}, "work_function_eV": {"the_layer_alone": 6.81, "with_it": 5.33}, "wavenumbers_cm-1": "742i 71 78 86 98 114 124 127 141 152 163 177 195 207 221 226 239 248 261 269 276 325 333 365 376 408 434 449 493 507 525 544 561 582 592 639 656 677 756 792 808 812 845 853 880 896 900 922 940 971 975 984 988 994 999 1001 1051 1075 1140 1158 1161 1170 1183 1198 1217 1245 1249 1265 1283 1301 1324 1331 1336 1356 1363 1377 1381 1401 1409 1412 1415 1421 1430 1435 1462 1469 1530 2907 2936 2947 2963 2969 2979 2983 2993 3012 3013 3019 3020 3030 3036 3038 3046 3073 3084", "to_the_nearest_spectators_Å": ["H13–O(l) 2.25", "H4–O(l) 2.33", "H32–C(l) 2.50"], "structure_Å": "Rh1 0.00 0.00 1.97; C2 -1.07 -4.38 3.19; H3 -0.80 -3.89 4.14; H4 -0.71 -5.41 3.26; H5 -2.16 -4.38 3.07; C6 -0.40 -3.69 2.04; O7 -1.11 -3.11 1.18; C8 1.07 -3.73 2.02; H9 1.44 -4.60 2.59; C10 1.94 -2.59 2.18; C11 3.10 -2.68 3.13; H12 2.82 -2.09 4.03; H13 4.01 -2.22 2.72; H14 3.31 -3.71 3.44; O15 1.60 -1.33 1.89; C16 -0.81 -0.91 3.74; H17 -0.25 -1.85 3.85; C18 -0.12 0.25 4.13; H19 0.91 0.12 4.50; C20 -0.78 1.56 4.47; H21 0.00 2.34 4.47; H22 -1.17 1.52 5.50; C23 -1.88 1.94 3.47; H24 -2.86 1.54 3.76; H25 -2.01 3.04 3.46; C26 -1.51 1.48 2.07; H27 -1.24 2.31 1.41; C28 -1.93 0.26 1.47; H29 -2.63 0.52 0.13; C30 -2.82 -0.73 2.17; H31 -2.86 -1.65 1.58; H32 -3.85 -0.33 2.23; C33 -2.31 -1.05 3.60; H34 -2.62 -2.08 3.84; H35 -2.82 -0.41 4.34; Rh(s) -1.16 -0.02 -0.61; Rh(s) 0.82 1.75 -0.11; Rh(s) 1.36 -0.98 -0.13; Rh(s) -0.54 -2.69 -0.82; Rh(s) 2.01 -3.60 0.08; Rh(s) -3.52 0.83 -1.59; O(l) 4.22 -0.41 1.40; O(l) -1.17 -6.72 1.38; C(l) -6.04 -1.07 1.28"}}, "notes": ["In RPBE the reactant lies above the free molecule at this structure, so barriers and rates from that state mean little there."], "run_times": ["a search for a fragment's layers with the learned potential PET-MAD (192 atoms): 8,826 s on 16 vCPUs (AMD EPYC).", "anneals by molecular dynamics, and relaxations with a learned potential, and not DFT (146 atoms): 90 s on one shared H100.", "relaxations with a learned potential, and not DFT (146 atoms): 2 s on one shared H100.", "rev-vdW-DF2 relaxation of a slab in our DFT code, 4 runs (146 atoms): 480 to 1,630 s each on 16 vCPUs (AMD EPYC, Intel Xeon).", "rev-vdW-DF2 single point on a slab in our DFT code, with a search for lower electronic states, 4 runs (146 to 181 atoms): 110 to 1,142 s each on 16 vCPUs (AMD EPYC, Intel Xeon).", "a search for a fragment's poses with the learned potential PET-MAD (155 atoms): 2,779 s on 16 vCPUs (AMD EPYC).", "a search for a step's saddles with the learned potential PET-MAD, 3 runs (155 to 181 atoms): 912 to 2,613 s each on 16 vCPUs (AMD EPYC, Intel Xeon).", "a search for a fragment's poses among spectators with the learned potential PET-MAD (181 atoms): 2,994 s on 16 vCPUs (Intel Xeon).", "rev-vdW-DF2 search for a saddle and its ends in our DFT code, with the learned potential PET-MAD choosing the steps, 3 runs (181 atoms): 2,076 to 5,255 s each on 16 vCPUs (AMD EPYC, Intel Xeon).", "r²SCAN+rVV10 single point on a slab in our DFT code, with a search for lower electronic states, 2 runs (146 to 181 atoms): 307 to 385 s each on 16 vCPUs (AMD EPYC).", "optB88-vdW single point on a slab in our DFT code, with a search for lower electronic states, 2 runs (146 to 181 atoms): 131 to 177 s each on 16 vCPUs (AMD EPYC).", "RPBE single point on a slab in our DFT code, with a search for lower electronic states, 2 runs (146 to 181 atoms): 228 to 243 s each on 16 vCPUs (Intel Xeon).", "rev-vdW-DF2 force constants of an adsorbate by finite differences in our DFT code, 6 runs (181 atoms): 1,833 to 5,681 s each on 16 vCPUs (AMD EPYC, Intel Xeon)."]}